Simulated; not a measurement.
{"formula": "Al2Mo3O12", "space_group": "Pbcn", "property": "point defect", "of": {"defect": "Al on Mo's site", "site": ["Mo", "8d", 0.1452, 0.1019, 0.3799]}, "method": {"name": "r²SCAN supercell at one k-point, searched from several starting structures in PBEsol, corrected for its size, and set against HSE06's band edges", "program": "VASP 6.6.1, with our DFT code for the band edges and the permittivity, and pydefect 0.10.1 for the correction", "known_error": "This sort of defect wasn't checked systematically, but donors' levels deeper than 0.1 eV were 0.4 eV from measured ones on average, and anion vacancies' 0.6 eV, and localised holes were up to 0.8 eV too deep; formation energies were 0.5 eV off for Schottky and Frenkel pairs, nearly all in halides, and a like calculation of neutral oxygen vacancies was 0.8 eV off."}, "notes": ["O₂ is taken as no richer than at 1000 K and 1 bar, and all else is at 0 K.", "The remaining notes are on the crystal's structure and ground state.", "In a wide-gap oxide of Ti, V, Nb, Ta, Mo or W, the gap in r²SCAN is typically 0 to 15% below the measured edge of absorption, by our tests."], "caution": "Some of these results are doubtful; see the notes after them.", "structure": {"cell": {"a": 12.541, "b": 9.048, "c": 9.13}, "sites": [["Al", "8d", 0.1195, 0.2502, 0.0356], ["Mo", "4c", 0, 0.5242, 0.25], ["Mo", "8d", 0.1452, 0.1019, 0.3799], ["O", "8d", 0.0208, 0.1796, 0.4239], ["O", "8d", 0.0628, 0.3652, 0.8825], ["O", "8d", 0.0965, 0.4102, 0.1667], ["O", "8d", 0.1401, 0.0906, 0.9069], ["O", "8d", 0.1722, 0.1365, 0.1935], ["O", "8d", 0.2439, 0.1802, 0.4929]], "relaxed_in": "r²SCAN", "starting_structure": "a calculated one from the Materials Project"}, "values": {"host_band_gap_eV": 5.28, "stable_charges": [-1, -2, -3], "further_charges_may_be_stable": true, "transition_levels": [{"charges": "-1/-2", "above_valence_band_eV": null, "below_conduction_band_eV": null}, {"charges": "-2/-3", "above_valence_band_eV": 4.54, "below_conduction_band_eV": 0.75, "kind": "hole localised at the defect"}], "formation_energy_with_fermi_level_at_valence_band_top_eV": {"-1": null, "-2": 11.47, "-3": 16.01}, "formation_energy_with_fermi_level_in_mid_gap_eV": null, "growth_for_these_energies": {"favours_the_defect": "most", "chemical_potentials_from_elements_at_0_K_eV": {"Al": -6.62, "Mo": -5.14}, "in_equilibrium_with": ["O₂ gas at 1000 K and 1 bar", "solid Al₂O₃ from the Materials Project"]}, "opposite_growth": {"chemical_potentials_from_elements_at_0_K_eV": {"Al": -5.19, "Mo": -2.27}, "in_equilibrium_with": ["solid Al₂O₃ from the Materials Project", "solid Mo₄O₁₁ from OQMD"], "adds_to_formation_energy_eV": 1.43}, "unpaired_electrons": {"-1": 2, "-2": 1, "-3": 0}}, "ground_state": {"method": "r²SCAN", "program": "our DFT code", "energy_above_hull_meV_per_atom": 0, "magnetic_order": "none"}, "notes_on_the_results": {"notes": ["Charges from +3 to −3 were calculated, in a supercell of 68 atoms whose images lie 9.0 Å apart. There, at one mean-value k-point, away from Γ, VASP relaxed 25 defect structures with PBEsol, and then, with r²SCAN, the best at each charge that the defect held. A relaxation stops, often at its first step in the second functional, once it is predicted to gain under 4 meV more in the first or 8 meV in the second, and that gain is counted. One that runs out of steps may have up to 50 meV left. The size correction (after Kumagai and Oba) uses a static permittivity of 6.3 to 6.7 by axis. Of two sites it is on the one that is lowest at a charge of −3, by 0.27 eV in PBEsol. Its other charges were started only there, and on another site its levels may differ.", "Aligned by the mean electrostatic potential, HSE06's valence-band top lies 0.72 eV below r²SCAN's, and its conduction-band bottom 0.35 eV above r²SCAN's, whose gap is 4.21 eV with the supercell's settings. Unless it is said below, a deep level stays put while those edges move, so its depth changes by that edge's shift.", "At the level (−2/−3) the hole is localised on a single O (one with 2 Al neighbours). Its energy is taken from the orbital that it empties, in the distorted cell with that orbital filled, since r²SCAN would spread it out, and moves with the valence-band top from r²SCAN to HSE06.", "At a charge of −3, it has 4 O at 1.76 Å, where Mo had 4 O at 1.76 Å. At a charge of −1, with two unpaired electrons and 90% of the atoms' spin on four O, it has 4 O at 1.74 Å, where Mo had 4 O at 1.76 Å. At a charge of 0, with one unpaired electron and 77% of the atoms' spin on two O, it has 4 O at 1.64 to 1.90 Å, where Mo had 4 O at 1.76 Å, and lies 0.5 Å off the site, and one O atom has moved 1.2 Å off its site. At a charge of +1, it has 4 O at 1.67 to 1.89 Å, where Mo had 4 O at 1.76 Å, and lies 0.5 Å off the site, and one O atom has moved 1.2 Å off its site. At a charge of −2 the defect has the localised hole. 60% of its orbital is on one O, with 31% in all on two more O nearby. The first O's 2 bonds to Al, of 1.71 to 1.76 Å, lengthen by between 0.02 and 0.09 Å. Farther out, two O at 2.72 to 2.84 Å move most, by 0.11 to 0.15 Å.", "The following capture's numbers are only for information, and aren't settled, since the energy of one of its two charges isn't. At a charge of 0 the defect can capture an electron from the conduction-band bottom, which frees 3.27 eV. Its luminescence isn't settled, since with the atoms held the charge of −1 didn't stay on the defect, so these numbers are only for information. The atoms then move, by 7.7 amu^½ Å in mass-weighted distance, and give 3.26 eV to phonons, so the emission peaks at 0.00 eV. Of that relaxation, 0.07 eV is the correction for the cell's size, mostly for the ions' polarisation beyond it. The motion and its forces are only those within the cell. By the forces that set off that motion, the phonons' mean energy is 12 meV, and so the Huang–Rhys factor is 280. That makes the band 0.46 eV wide at half its height in the cold, and 0.98 eV at 300 K. The two states' parabolas cross 0.00 eV up, which is the classical barrier to capture without light. Any error in HSE06's gap passes into these energies.", "These further numbers aren't settled. A state at a charge of +2 isn't counted, since this method can't put a further, loosely held hole on the same footing as the trapped first one. If it is counted, then by r²SCAN's own states, at +3, +2, +1, 0, −1, −2 and −3, without the trapped one, (+2/0) lies 0.84 eV above the valence-band top.", "At a charge of −1 the second hole comes out 1.41 eV less deep than the first, but from plain r²SCAN, which tends to spread such carriers. So that charge may well lie lower, and its energy and levels aren't settled. That charge may be the lowest in mid-gap, so the energy there isn't settled. By this method a hole also traps itself in the perfect crystal, by 0.45 eV, so no more than the rest of its depth binds it to the defect. Whether a charge more positive than −1 is stable isn't known, since that turns on an energy that this method can't give.", "These numbers aren't settled, and are only for information. With the Fermi level at the valence-band top, the formation energy came out at 5.71 eV at a charge of +1, 6.33 eV at 0 and 8.34 eV at −1. Counted from the valence-band top, the runs put the level (+1/0) at 0.61 eV, the level (0/−1) at 2.02 eV and the level (−1/−2) at 3.13 eV. In mid-gap the formation energy came out at 5.70 eV.", "The size correction reaches 2.5 eV, so the energy at a charge of −3 is less sure. By this method, the last electron at a charge of −3 is bound hardly more deeply, if at all, than one that traps itself in the perfect crystal, which gains 0.88 eV with its self-interaction avoided. So it may belong or pass to the host, and that charge may not be stable. Each charge's spin was chosen in PBEsol, at a k-point that splits degenerate levels, so a higher one may be the true one. This Al has no valence electron left to give once the defect's charge is −3, so at +1 the further holes are on the host's atoms, some of which may have formed a new bond. Only the nearest neighbours are listed, so longer bonds may be left out. In such a compound of Mo, HSE06's gap may be too wide as well as too narrow, and the levels' depths err with it. The edges' error also passes into the formation energies of charged states, and of those with a shallow or localised carrier."]}, "run_times": {"this_property": ["Our DFT code, r²SCAN single point (68 atoms, 8 k-points): 30 s on 4 vCPUs (Intel Xeon).", "Our DFT code, HSE06 single point with band energies (68 atoms, 4 k-points, bands at 2 k-points): 4.0 min on 32 vCPUs (AMD EPYC).", "Our DFT code, r²SCAN single point with band energies (68 atoms, 24 k-points, bands at 4 k-points): 24 s on 16 vCPUs (AMD EPYC).", "Our DFT code, r²SCAN DFPT Γ-point phonons, permittivity and Born charges with their ground state (68 atoms, 8 k-points, further k-points of its own for the field's response): 5.5 min on 16 vCPUs (AMD EPYC).", "pydefect, finite-size charge corrections, 38 runs: 2 to 4 s each on 4 vCPUs, summing to 1.7 min.", "Its runs, timed or not, include those on the perfect crystal, and any on an element, but not those behind its hull of competing phases."]}}